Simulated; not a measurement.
{"formula": "GaAl2B28", "space_group": "P1", "property": "electric field gradients and quadrupole couplings", "method": {"name": "r²SCAN", "program": "dft", "known_error": "In our tests on 74 crystals, 83 quadrupole couplings of various elements lay typically 10% from the measured ones, and within 25% four times in five, though small ones can be far off."}, "notes": ["The gradients are for atoms at rest. Vzz is the tensor's principal value of largest size. A coupling is the size of eQVzz/h, for the isotope's tabulated quadrupole moment Q (Stone, IAEA, INDC(NDS)-0833, 2021). A site's number counts its element's sites in the structure's order."], "caution": "Some of these results are doubtful; see the notes after them.", "structure": {"cell": {"a": 7.162, "b": 7.196, "c": 10.964, "alpha": 102.6, "beta": 101.35, "gamma": 111.44}, "sites": [["Ga", "1a", 0.0059, -0.001, 0.0062], ["Ga", "1a", 0.2297, 0.5382, 0.2877], ["Al", "1a", 0.5668, 0.1898, 0.6179], ["Al", "1a", 0.5873, 0.4721, 0.8845], ["Al", "1a", 0.6151, 0.759, 0.1435], ["Al", "1a", 0.9464, 0.5277, 0.5786], ["B", "1a", 0.1972, 0.2559, 0.4279], ["B", "1a", 0.1974, 0.1013, 0.2709], ["B", "1a", 0.1995, 0.5999, 0.7728], ["B", "1a", 0.2004, 0.7574, 0.9294], ["B", "1a", 0.22, 0.1136, 0.5456], ["B", "1a", 0.2205, 0.3599, 0.7962], ["B", "1a", 0.2206, 0.6092, 0.0444], ["B", "1a", 0.2266, 0.8715, 0.2967], ["B", "1a", 0.2347, 0.3689, 0.9634], ["B", "1a", 0.2417, 0.8774, 0.4646], ["B", "1a", 0.3542, 0.6099, 0.9248], ["B", "1a", 0.3596, 0.1178, 0.4218], ["B", "1a", 0.3669, 0.2776, 0.7059], ["B", "1a", 0.3671, 0.6772, 0.6749], ["B", "1a", 0.3696, 0.5223, 0.5206], ["B", "1a", 0.3723, 0.0192, 0.0216], ["B", "1a", 0.3733, 0.1798, 0.18], ["B", "1a", 0.3644, 0.7788, 0.2046], ["B", "1a", 0.4035, 0.2853, 0.0477], ["B", "1a", 0.4084, 0.7918, 0.5477], ["B", "1a", 0.5108, 0.5173, 0.6746], ["B", "1a", 0.5101, 0.0197, 0.177], ["B", "1a", 0.5598, 0.1886, 0.9656], ["B", "1a", 0.5617, 0.4383, 0.2156], ["B", "1a", 0.5636, 0.9407, 0.7173], ["B", "1a", 0.569, 0.6971, 0.4687], ["B", "1a", 0.566, 0.1759, 0.8052], ["B", "1a", 0.568, 0.6727, 0.3079], ["B", "1a", 0.6288, 0.787, 0.957], ["B", "1a", 0.6283, 0.5261, 0.5471], ["B", "1a", 0.6353, 0.2893, 0.4571], ["B", "1a", 0.6298, 0.7715, 0.7957], ["B", "1a", 0.6319, 0.0237, 0.048], ["B", "1a", 0.6365, 0.2725, 0.2978], ["B", "1a", 0.6855, 0.4436, 0.0899], ["B", "1a", 0.6905, 0.9509, 0.5876], ["B", "1a", 0.7905, 0.1737, 0.2165], ["B", "1a", 0.7931, 0.6827, 0.7161], ["B", "1a", 0.8269, 0.191, 0.5539], ["B", "1a", 0.826, 0.2826, 0.0838], ["B", "1a", 0.8282, 0.4405, 0.2413], ["B", "1a", 0.83, 0.6875, 0.0571], ["B", "1a", 0.8254, 0.9469, 0.7433], ["B", "1a", 0.8276, 0.7904, 0.5869], ["B", "1a", 0.8382, 0.3527, 0.8375], ["B", "1a", 0.8378, 0.8535, 0.3431], ["B", "1a", 0.9562, 0.0911, 0.3001], ["B", "1a", 0.9617, 0.5967, 0.8002], ["B", "1a", 0.97, 0.1024, 0.4666], ["B", "1a", 0.9734, 0.3514, 0.7195], ["B", "1a", 0.973, 0.5989, 0.9657], ["B", "1a", 0.9747, 0.8529, 0.2204], ["B", "1a", 0.9951, 0.2075, 0.8336], ["B", "1a", 0.9948, 0.3646, 0.9897], ["B", "1a", 0.9987, 0.7106, 0.335], ["B", "1a", 1.0012, 0.8635, 0.4925]], "relaxed_in": "r²SCAN", "starting_structure": "a guess, made by putting other elements into another crystal's structure, and relaxing or resizing it with learned potentials"}, "values": {"sites": {"Ga1": {"Vzz_1e21_V_per_m2": 4.87, "asymmetry": 0.77, "isotope": "69Ga", "quadrupole_coupling_size_MHz": 20.1, "highest_NQR_line_MHz": 11.0}, "Ga2": {"Vzz_1e21_V_per_m2": 9.7, "asymmetry": 0.85, "isotope": "69Ga", "quadrupole_coupling_size_MHz": 40.1, "highest_NQR_line_MHz": 22.3}, "Al1": {"Vzz_1e21_V_per_m2": 5.18, "asymmetry": 0.78, "Vzz_axis": "at 84° to its shortest bond (to B)", "isotope": "27Al", "quadrupole_coupling_size_MHz": 18.4, "highest_NQR_line_MHz": 5.03}, "Al2": {"Vzz_1e21_V_per_m2": 4.42, "asymmetry": 0.94, "Vzz_axis": "at 89° to its shortest bond (to B)", "isotope": "27Al", "quadrupole_coupling_size_MHz": 15.7, "highest_NQR_line_MHz": 4.19}, "Al3": {"Vzz_1e21_V_per_m2": 4.72, "asymmetry": 0.94, "Vzz_axis": "at 82° to its shortest bond (to B)", "isotope": "27Al", "quadrupole_coupling_size_MHz": 16.7, "highest_NQR_line_MHz": 4.46}, "Al4": {"Vzz_1e21_V_per_m2": 3.54, "asymmetry": 0.08, "Vzz_axis": "at 82° to its shortest bond (to B)", "isotope": "27Al", "quadrupole_coupling_size_MHz": 12.6, "highest_NQR_line_MHz": 3.76}, "B1": {"Vzz_1e21_V_per_m2": -0.71, "asymmetry": 0.75, "isotope": "11B", "quadrupole_coupling_size_MHz": 0.699, "highest_NQR_line_MHz": 0.381}, "B2": {"Vzz_1e21_V_per_m2": -0.98, "asymmetry": 0.34, "isotope": "11B", "quadrupole_coupling_size_MHz": 0.961, "highest_NQR_line_MHz": 0.49}, "B3": {"Vzz_1e21_V_per_m2": -0.65, "asymmetry": 0.18, "isotope": "11B", "quadrupole_coupling_size_MHz": 0.635, "highest_NQR_line_MHz": 0.319}, "B4": {"Vzz_1e21_V_per_m2": -1.08, "asymmetry": 0.03, "isotope": "11B", "quadrupole_coupling_size_MHz": 1.06, "highest_NQR_line_MHz": 0.531}, "B5": {"Vzz_1e21_V_per_m2": -0.89, "asymmetry": 0.28, "isotope": "11B", "quadrupole_coupling_size_MHz": 0.87, "highest_NQR_line_MHz": 0.44}, "B6": {"Vzz_1e21_V_per_m2": -0.97, "asymmetry": 0.22, "isotope": "11B", "quadrupole_coupling_size_MHz": 0.951, "highest_NQR_line_MHz": 0.479}, "B7": {"Vzz_1e21_V_per_m2": -1.11, "asymmetry": 0.34, "isotope": "11B", "quadrupole_coupling_size_MHz": 1.09, "highest_NQR_line_MHz": 0.557}, "B8": {"Vzz_1e21_V_per_m2": -0.84, "asymmetry": 0.73, "isotope": "11B", "quadrupole_coupling_size_MHz": 0.828, "highest_NQR_line_MHz": 0.449}, "B9": {"Vzz_1e21_V_per_m2": -1.22, "asymmetry": 0.28, "isotope": "11B", "quadrupole_coupling_size_MHz": 1.2, "highest_NQR_line_MHz": 0.609}, "B10": {"Vzz_1e21_V_per_m2": -1.2, "asymmetry": 0.3, "isotope": "11B", "quadrupole_coupling_size_MHz": 1.18, "highest_NQR_line_MHz": 0.598}, "B11": {"Vzz_1e21_V_per_m2": -0.51, "asymmetry": 0.87, "isotope": "11B", "quadrupole_coupling_size_MHz": 0.499, "highest_NQR_line_MHz": 0.28}, "B12": {"Vzz_1e21_V_per_m2": -0.47, "asymmetry": 0.85, "isotope": "11B", "quadrupole_coupling_size_MHz": 0.46, "highest_NQR_line_MHz": 0.256}, "B13": {"Vzz_1e21_V_per_m2": 0.82, "asymmetry": 0.76, "isotope": "11B", "quadrupole_coupling_size_MHz": 0.801, "highest_NQR_line_MHz": 0.438}, "B14": {"Vzz_1e21_V_per_m2": -0.69, "asymmetry": 0.74, "isotope": "11B", "quadrupole_coupling_size_MHz": 0.68, "highest_NQR_line_MHz": 0.369}, "B15": {"Vzz_1e21_V_per_m2": -0.97, "asymmetry": 0.46, "isotope": "11B", "quadrupole_coupling_size_MHz": 0.952, "highest_NQR_line_MHz": 0.492}, "B16": {"Vzz_1e21_V_per_m2": -0.97, "asymmetry": 0.58, "isotope": "11B", "quadrupole_coupling_size_MHz": 0.951, "highest_NQR_line_MHz": 0.502}, "B17": {"Vzz_1e21_V_per_m2": -0.88, "asymmetry": 0.75, "isotope": "11B", "quadrupole_coupling_size_MHz": 0.86, "highest_NQR_line_MHz": 0.468}, "B18": {"Vzz_1e21_V_per_m2": 1.3, "asymmetry": 0.56, "isotope": "11B", "quadrupole_coupling_size_MHz": 1.28, "highest_NQR_line_MHz": 0.67}, "B19": {"Vzz_1e21_V_per_m2": -1.21, "asymmetry": 0.42, "isotope": "11B", "quadrupole_coupling_size_MHz": 1.19, "highest_NQR_line_MHz": 0.613}, "B20": {"Vzz_1e21_V_per_m2": -1.22, "asymmetry": 0.23, "isotope": "11B", "quadrupole_coupling_size_MHz": 1.2, "highest_NQR_line_MHz": 0.606}, "B21": {"Vzz_1e21_V_per_m2": -0.8, "asymmetry": 0.72, "isotope": "11B", "quadrupole_coupling_size_MHz": 0.783, "highest_NQR_line_MHz": 0.424}, "B22": {"Vzz_1e21_V_per_m2": -0.38, "asymmetry": 0.5, "isotope": "11B", "quadrupole_coupling_size_MHz": 0.37, "highest_NQR_line_MHz": 0.193}, "B23": {"Vzz_1e21_V_per_m2": -0.92, "asymmetry": 0.31, "isotope": "11B", "quadrupole_coupling_size_MHz": 0.906, "highest_NQR_line_MHz": 0.46}, "B24": {"Vzz_1e21_V_per_m2": -1.18, "asymmetry": 0.55, "isotope": "11B", "quadrupole_coupling_size_MHz": 1.16, "highest_NQR_line_MHz": 0.61}, "B25": {"Vzz_1e21_V_per_m2": -0.88, "asymmetry": 0.25, "isotope": "11B", "quadrupole_coupling_size_MHz": 0.861, "highest_NQR_line_MHz": 0.435}, "B26": {"Vzz_1e21_V_per_m2": -0.94, "asymmetry": 0.71, "isotope": "11B", "quadrupole_coupling_size_MHz": 0.919, "highest_NQR_line_MHz": 0.496}, "B27": {"Vzz_1e21_V_per_m2": 0.81, "asymmetry": 0.78, "isotope": "11B", "quadrupole_coupling_size_MHz": 0.796, "highest_NQR_line_MHz": 0.436}, "B28": {"Vzz_1e21_V_per_m2": 1.32, "asymmetry": 0.65, "isotope": "11B", "quadrupole_coupling_size_MHz": 1.29, "highest_NQR_line_MHz": 0.69}, "B29": {"Vzz_1e21_V_per_m2": 0.96, "asymmetry": 0.8, "isotope": "11B", "quadrupole_coupling_size_MHz": 0.939, "highest_NQR_line_MHz": 0.517}, "B30": {"Vzz_1e21_V_per_m2": -0.91, "asymmetry": 0.85, "isotope": "11B", "quadrupole_coupling_size_MHz": 0.895, "highest_NQR_line_MHz": 0.498}, "B31": {"Vzz_1e21_V_per_m2": -0.86, "asymmetry": 0.58, "isotope": "11B", "quadrupole_coupling_size_MHz": 0.848, "highest_NQR_line_MHz": 0.447}, "B32": {"Vzz_1e21_V_per_m2": -0.85, "asymmetry": 0.91, "isotope": "11B", "quadrupole_coupling_size_MHz": 0.838, "highest_NQR_line_MHz": 0.473}, "B33": {"Vzz_1e21_V_per_m2": -0.64, "asymmetry": 0.56, "isotope": "11B", "quadrupole_coupling_size_MHz": 0.626, "highest_NQR_line_MHz": 0.329}, "B34": {"Vzz_1e21_V_per_m2": -1.06, "asymmetry": 0.44, "isotope": "11B", "quadrupole_coupling_size_MHz": 1.04, "highest_NQR_line_MHz": 0.534}, "B35": {"Vzz_1e21_V_per_m2": 0.35, "asymmetry": 0.95, "isotope": "11B", "quadrupole_coupling_size_MHz": 0.34, "highest_NQR_line_MHz": 0.194}, "B36": {"Vzz_1e21_V_per_m2": -0.55, "asymmetry": 0.82, "isotope": "11B", "quadrupole_coupling_size_MHz": 0.538, "highest_NQR_line_MHz": 0.297}, "B37": {"Vzz_1e21_V_per_m2": -1.37, "asymmetry": 0.25, "isotope": "11B", "quadrupole_coupling_size_MHz": 1.34, "highest_NQR_line_MHz": 0.677}, "B38": {"Vzz_1e21_V_per_m2": -1.02, "asymmetry": 0.13, "isotope": "11B", "quadrupole_coupling_size_MHz": 1.0, "highest_NQR_line_MHz": 0.503}, "B39": {"Vzz_1e21_V_per_m2": -0.82, "asymmetry": 0.59, "isotope": "11B", "quadrupole_coupling_size_MHz": 0.809, "highest_NQR_line_MHz": 0.427}, "B40": {"Vzz_1e21_V_per_m2": -1.06, "asymmetry": 0.5, "isotope": "11B", "quadrupole_coupling_size_MHz": 1.04, "highest_NQR_line_MHz": 0.543}, "B41": {"Vzz_1e21_V_per_m2": -0.74, "asymmetry": 0.97, "isotope": "11B", "quadrupole_coupling_size_MHz": 0.73, "highest_NQR_line_MHz": 0.418}, "B42": {"Vzz_1e21_V_per_m2": 0.99, "asymmetry": 0.8, "isotope": "11B", "quadrupole_coupling_size_MHz": 0.969, "highest_NQR_line_MHz": 0.534}, "B43": {"Vzz_1e21_V_per_m2": -1.12, "asymmetry": 0.24, "isotope": "11B", "quadrupole_coupling_size_MHz": 1.1, "highest_NQR_line_MHz": 0.554}, "B44": {"Vzz_1e21_V_per_m2": -0.69, "asymmetry": 0.22, "isotope": "11B", "quadrupole_coupling_size_MHz": 0.677, "highest_NQR_line_MHz": 0.341}, "B45": {"Vzz_1e21_V_per_m2": -0.71, "asymmetry": 0.55, "isotope": "11B", "quadrupole_coupling_size_MHz": 0.702, "highest_NQR_line_MHz": 0.368}, "B46": {"Vzz_1e21_V_per_m2": -0.56, "asymmetry": 0.48, "isotope": "11B", "quadrupole_coupling_size_MHz": 0.552, "highest_NQR_line_MHz": 0.286}, "B47": {"Vzz_1e21_V_per_m2": -1.34, "asymmetry": 0.25, "isotope": "11B", "quadrupole_coupling_size_MHz": 1.32, "highest_NQR_line_MHz": 0.665}, "B48": {"Vzz_1e21_V_per_m2": -1.0, "asymmetry": 0.24, "isotope": "11B", "quadrupole_coupling_size_MHz": 0.982, "highest_NQR_line_MHz": 0.496}, "B49": {"Vzz_1e21_V_per_m2": -1.14, "asymmetry": 0.75, "isotope": "11B", "quadrupole_coupling_size_MHz": 1.12, "highest_NQR_line_MHz": 0.612}, "B50": {"Vzz_1e21_V_per_m2": -0.99, "asymmetry": 0.67, "isotope": "11B", "quadrupole_coupling_size_MHz": 0.969, "highest_NQR_line_MHz": 0.519}, "B51": {"Vzz_1e21_V_per_m2": -0.74, "asymmetry": 0.63, "isotope": "11B", "quadrupole_coupling_size_MHz": 0.728, "highest_NQR_line_MHz": 0.387}, "B52": {"Vzz_1e21_V_per_m2": -0.58, "asymmetry": 0.36, "isotope": "11B", "quadrupole_coupling_size_MHz": 0.573, "highest_NQR_line_MHz": 0.293}, "B53": {"Vzz_1e21_V_per_m2": -1.14, "asymmetry": 0.52, "isotope": "11B", "quadrupole_coupling_size_MHz": 1.12, "highest_NQR_line_MHz": 0.585}, "B54": {"Vzz_1e21_V_per_m2": -0.91, "asymmetry": 0.52, "isotope": "11B", "quadrupole_coupling_size_MHz": 0.889, "highest_NQR_line_MHz": 0.464}, "B55": {"Vzz_1e21_V_per_m2": -0.68, "asymmetry": 0.13, "isotope": "11B", "quadrupole_coupling_size_MHz": 0.666, "highest_NQR_line_MHz": 0.334}, "B56": {"Vzz_1e21_V_per_m2": -0.68, "asymmetry": 0.74, "isotope": "11B", "quadrupole_coupling_size_MHz": 0.668, "highest_NQR_line_MHz": 0.363}}}, "ground_state": {"method": "r²SCAN", "program": "dft", "energy_above_hull_meV_per_atom": 7, "magnetic_order": "none"}, "notes_on_the_results": {"notes": ["By Löwdin's projections, Al1's p orbital along the axis of Vzz holds 0.36 electrons, and the two across it 0.49 each on average; Al2's p orbital along the axis of Vzz holds 0.37 electrons, and the two across it 0.48 each on average; Al3's p orbital along the axis of Vzz holds 0.36 electrons, and the two across it 0.49 each on average. These counts move charge from anions to cations, so they compare only between sites with like neighbours, and to about 0.03 electron. In our tests an imbalance of under 0.2 electron followed the gradient poorly.", "At Ga1, Ga2, B1, B2, B3, B4, B5, B6, B7, B8, B9, B10, B11, B12, B13, B14, B15, B16, B17, B18, B19, B20, B21, B22, B23, B24, B25, B26, B27, B28, B29, B30, B31, B32, B33, B34, B35, B36, B37, B38, B39, B40, B41, B42, B43, B44, B45, B46, B47, B48, B49, B50, B51, B52, B53, B54, B55 and B56, a coarser mesh of k-points may change the gradient by up to a quarter, or by 0.04 × 10²¹ V/m² where it is small.", "Where the asymmetry is near 1, Vzz's sign and axis say little.", "The remaining notes are on the crystal's structure and ground state.", "The ground state's bands, in r²SCAN, touch or overlap only slightly, and that functional can close a real gap."]}, "run_times": {"this_property": ["r²SCAN single point with electric field gradients, 2 runs (62 atoms): 57 s (128 k-points) and 1.7 min (245 k-points) on 16 vCPUs (AMD EPYC).", "r²SCAN single point (62 atoms, 192 k-points): 2.0 min on 16 vCPUs (AMD EPYC).", "Together these used 75 vCPU-minutes."]}}